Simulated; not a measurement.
{"formula": "Pt2Si", "space_group": "I4/mmm", "property": "relaxed structure and ground state", "method": {"name": "r²SCAN+rVV10", "program": "dft", "spin_orbit_shift_from": {"band gap": "r²SCAN+rVV10+SOC", "formation energy": "r²SCAN+rVV10+SOC"}, "in_general": "The crystal is relaxed with density functional theory in a plane-wave PAW code, using r²SCAN+rVV10, with spin. That is r²SCAN, a meta-GGA functional, with the nonlocal rVV10 term for dispersion forces. DFT starts from a learned potential's guess (PET-MAD or PET-OMat) where that lies near the starting structure, and from the starting structure too where the guess goes far. A few collinear magnetic orders are tried wherever a moment survives, and the relaxation keeps the starting symmetry unless such an order lowers it. All this is at 0 K, for perfectly ordered crystals, without zero-point energy, spin–orbit coupling or a Hubbard U."}, "structure": {"cell": {"a": 3.936, "c": 5.928}, "sites": [["Pt", "4d", 0, 0.5, 0.25], ["Si", "2a", 0, 0, 0]], "relaxed_in": "r²SCAN+rVV10", "starting_structure": "a measured one from the Crystallography Open Database", "before_relaxation": {"space_group": "I4/mmm", "cell": {"a": 3.948, "c": 5.963}, "sites": [["Pt", "4d", 0, 0.5, 0.25], ["Si", "2a", 0, 0, 0]]}}, "values": {"volume_Å3_per_atom": 15.3, "density_g_per_cm3": 15.13, "formation_energy_eV_per_atom": -0.75, "cohesive_energy_eV_per_atom": 6.44, "band_gap_eV": 0.0, "formation_energy_with_spin_orbit_eV_per_atom": -0.714, "band_gap_with_spin_orbit_eV": 0.0, "magnetic_order": "none"}, "measured": ["Measured at an unlisted temperature: a = 3.948 Å and c = 5.963 Å (Zeitschrift für Metallkunde 69, 524, 1978; COD 1539010). The relaxed volume is 1.2% smaller."], "notes_on_the_results": {"notes": ["Relaxed Pt₂Si: space group I4/mmm, 3 atoms in the primitive cell, 15.30 Å³ per atom, 15.13 g/cm³", "Neighbours: Pt has 4 Si at 2.46 Å and 6 Pt (4 at 2.78 and 2 at 2.96 Å). Si has 8 Pt at 2.46 Å [cube]. The shortest Si–Si distance is 3.94 Å.", "Formation energy: −0.750 eV per atom, from fcc Pt (space group Fm-3m) and Si (space group Fd-3m).", "Cohesive energy: 6.44 eV per atom, from free atoms. The elements' own are Pt 6.12, Si 4.82. The calculated values leave out spin–orbit coupling, which lowers the cohesive energy of this crystal by 0.40 eV per atom, to 6.04. That estimate combines the change in its formation energy with those in the elements' own cohesive energies.", "Magnetism: no moments. No lower state came from starting with parallel spins.", "Band gap (r²SCAN+rVV10): none, so it is a metal. The density of states at the Fermi level, averaged over about 0.1 eV, is 0.23 per eV per atom.", "In r²SCAN+rVV10 it is a metal with spin–orbit coupling and without it. The coupling raises the density of states at the Fermi level by 0.02 per eV per atom, to 0.25.", "In r²SCAN+rVV10 the coupling raises the formation energy by 0.036 eV per atom, to −0.714."]}, "run_times": {"this_calculation": ["r²SCAN+rVV10 single point, 4 runs (3 atoms): from 3 s (200 k-points, spin-polarised) to 5 s (9×9×9 k-mesh, spin-polarised, light settings) on 4 vCPUs (AMD EPYC), summing to 15 s.", "r²SCAN+rVV10 relaxation (3 atoms, 800 k-points, 8 steps): 5 s on 4 vCPUs (AMD EPYC).", "r²SCAN+rVV10 relaxation (3 atoms, 17×17×17 k-mesh, 6 steps): 5 s on 16 vCPUs (AMD EPYC).", "r²SCAN+rVV10 single point with band energies (3 atoms, 10×10×10 k-mesh, bands at 424 k-points): 4 s on 4 vCPUs (AMD EPYC).", "r²SCAN+rVV10 single point with density of states (3 atoms, 15×15×15 k-mesh): 5 s on 4 vCPUs (AMD EPYC).", "r²SCAN+rVV10+SOC single point with density of states (3 atoms, 15×15×15 k-mesh): 7 s on 16 vCPUs (AMD EPYC).", "Together these used 5.1 vCPU-minutes."]}}